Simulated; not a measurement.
{"formula": "RbK2SeF", "space_group": "P4/mmm", "property": "band gap", "method": {"name": "HSE06, without phonons or spin–orbit coupling, but for the values that name the coupling", "program": "dft", "known_error": "In our tests on 150 semiconductors to which it gave 1 to 4 eV, HSE06 missed the measured gap by 0.3 eV on average, and was up to about 1 eV too narrow in ionic ones."}, "notes": ["The change that spin–orbit coupling makes to the gap is from HSE06 made self-consistent with it.", "In our tests on 16 gaps under 4 eV, HSE06 with the coupling was 0.2 eV narrower than measured on average, and it can be 1 eV narrower in an ionic crystal."], "values": {"band_gap_eV": 3.13, "gap_type": "direct", "valence_top_at": "Γ", "conduction_bottom_at": "Γ", "least_direct_gap_eV": 3.13, "band_gap_with_spin_orbit_eV": 3.01, "least_direct_gap_with_spin_orbit_eV": 3.01}, "structure": {"cell": {"a": 5.105, "c": 5.257}, "sites": [["Rb", "1a", 0, 0, 0], ["K", "2e", 0, 0.5, 0.5], ["Se", "1c", 0.5, 0.5, 0], ["F", "1b", 0, 0, 0.5]], "relaxed_in": "r²SCAN+rVV10", "starting_structure": "a calculated one from the Alexandria database"}, "ground_state": {"method": "r²SCAN+rVV10", "program": "dft", "energy_above_hull_meV_per_atom": 15, "band_gap_eV": 2.73, "magnetic_order": "none"}, "run_times": {"this_property": ["HSE06 single point with band energies (5 atoms, 5×5×5 k-mesh, bands at 5 k-points): 12 s on 16 vCPUs (Intel Xeon).", "r²SCAN+SOC single point with band energies (5 atoms, 48 k-points, with a search for the band edges over many further k-points): 9 s on 16 vCPUs (Intel Xeon).", "HSE06+SOC single point (5 atoms, 5×5×5 k-mesh): 53 s on 16 vCPUs (Intel Xeon).", "r²SCAN single point, 2 runs (5 atoms): 5 s (5×5×5 k-mesh) and 7 s (250 k-points) on 4 vCPUs (Intel Xeon).", "r²SCAN single point with band energies, 2 runs (5 atoms, 5×5×5 k-mesh): 4 s (bands at 3 k-points) and 8 s (bands at 61 k-points) on 4 vCPUs (Intel Xeon).", "Together these used 21 vCPU-minutes."]}}